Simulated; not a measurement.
{"formula": "SrCuSF", "space_group": "P4/nmm", "property": "Raman spectrum", "method": {"name": "harmonic modes at Γ, from force constants, Born charges and Raman tensors by perturbation theory in r²SCAN, with Placzek's formula for a powder's areas at 532 nm and 300 K, off resonance", "program": "The DFT code, with our own scripts for the modes, their symmetries and their areas", "known_error": "In our tests on 40 insulators, half of 110 measured Raman lines were met within 1.4%, and nine in ten within 7%; the line of largest area was the one that is measured strongest in 8 of 10 crystals (whose spectra we took from memory), and no efficiency was set against a measured one."}, "notes": ["Strongest means of largest area. Widths aren't calculated, and a narrow line may stand taller.", "Only a few kinds of bond are examined in naming a mode's motion, so it may also stretch others.", "The remaining notes are on the crystal's structure and ground state.", "r²SCAN puts Cu's and Ag's filled d levels too high, so such a compound's gap is typically 0.6 to 1.1 eV too narrow, and can close."], "caution": "Some of these results are doubtful; see the notes after them.", "values": {"lines_allowed_by_symmetry": 8, "strongest_line_cm-1": 93, "strongest_line_percent_of_area": 47, "strongest_line_efficiency_1e-9_per_cm_per_sr": 600, "total_efficiency_1e-9_per_cm_per_sr": 1300, "lines": [{"frequency_cm-1": 71, "symmetry": "Eg", "area_percent_of_strongest": 41, "kinetic_energy_and_motion": "Cu 84%"}, {"frequency_cm-1": 93, "symmetry": "B1g", "area_percent_of_strongest": 100, "kinetic_energy_and_motion": "Cu 100%"}, {"frequency_cm-1": 113, "symmetry": "Eg", "area_percent_of_strongest": 2, "kinetic_energy_and_motion": "Sr 92%"}, {"frequency_cm-1": 185, "symmetry": "A1g", "area_percent_of_strongest": 5, "kinetic_energy_and_motion": "Sr 93%"}, {"frequency_cm-1": 229, "symmetry": "Eg", "area_percent_of_strongest": 5, "kinetic_energy_and_motion": "S 86%; stretches Cu–S"}, {"frequency_cm-1": 240, "symmetry": "B1g", "area_percent_of_strongest": 21, "kinetic_energy_and_motion": "F 100%; stretches Sr–F"}, {"frequency_cm-1": 281, "symmetry": "A1g", "area_percent_of_strongest": 37, "kinetic_energy_and_motion": "S 93%; stretches Cu–S"}, {"frequency_cm-1": 328, "symmetry": "Eg", "area_percent_of_strongest": 2, "kinetic_energy_and_motion": "F 97%; stretches Sr–F"}], "optical_modes_by_where_symmetry_allows_them": {"Raman": "2A1g + 2B1g + 4Eg", "infrared": "3A2u + 3Eu"}, "mean_electronic_permittivity": 4.89}, "structure": {"origin_choice": 2, "cell": {"a": 3.935, "c": 8.664}, "sites": [["Sr", "2c", 0.25, 0.25, 0.3308], ["Cu", "2a", 0.75, 0.25, 0], ["S", "2c", 0.25, 0.25, 0.8396], ["F", "2b", 0.75, 0.25, 0.5]], "relaxed_in": "r²SCAN", "starting_structure": "a calculated one from the Materials Project"}, "ground_state": {"method": "r²SCAN", "program": "dft", "energy_above_hull_meV_per_atom": 0, "magnetic_order": "none"}, "notes_on_the_results": {"notes": ["In the vibration at 93 cm⁻¹, with the largest move of an atom taken as 0.1 Å, the first-order changes of length include −0.06 to +0.06 Å for Cu–S (2.41 Å long).", "With a least direct gap of only 2.04 eV in r²SCAN, the Raman strengths are rough, and in our test a gap of 1.2 eV gave ZnO the wrong strongest line. They grow fast as a gap narrows, so any error in the gap shows in them, and a laser of 2.33 eV that is near the real gap, or above it, gives other strengths, by resonance.", "A separate calculation of its harmonic spectrum, by frozen waves, found no imaginary mode at its own wavevectors."]}, "run_times": {"this_property": ["r²SCAN DFPT Γ-point phonons, permittivity and Born charges with their ground state (8 atoms, 100 k-points, further k-points of its own for the field's response): 30 s on 16 vCPUs (AMD EPYC).", "r²SCAN DFPT Raman tensors and χ⁽²⁾ with their ground state (8 atoms, 108 k-points, 324-point k-mesh for the density and further k-points of its own for the field's response): 81 s on 16 vCPUs (AMD EPYC).", "Together these used 30 vCPU-minutes."]}}